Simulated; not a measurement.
{"formula": "C13H12N2O5", "space_group": "P-1", "property": "relaxed structure and formation energy", "method": {"name": "r²SCAN+rVV10", "program": "dft", "known_error": "On molecular and organic crystals with hydrogen in our tests, none with a Hubbard U, it put 14 formation energies 0.1 eV per atom below their measured enthalpies, and made volumes 5% too small, on average. Its competing phases and elements may have used any of our builds. Put on one zero, their energies agreed within 0.13 meV per atom in nine of ten, but about one magnetic run in fifty ended in another state."}, "notes": ["The hull is built from a list of measured and predicted phases of these elements, in the same method. Most of those were relaxed by a learned potential and then loosely by DFT, which in a few left the potential's cell as it was.", "The formation energy leaves out zero-point energy, which matters with so much hydrogen.", "The cohesive energy is relative to free atoms, and not to free molecules.", "An organic compound can lie far above the hull and still keep, since its bonds change only over high barriers.", "The groups are judged by their atoms' distances, and leave out bonds to metals.", "A label such as C1 counts that element's sites, in the structure's order.", "The formation energy is relative to graphite, H₂ molecules, O₂ molecules and N₂ molecules.", "Our list of phases has no other structure of this formula, so none was compared."], "caution": "Some of these results are doubtful; see the notes after them.", "values": {"formation_energy_eV_per_atom": -0.221, "energy_above_hull_meV_per_atom": 333, "cohesive_energy_eV_per_atom": 4.97, "band_gap_eV": 1.57, "gap_is_direct": true, "least_direct_gap_eV": 1.57, "density_g_per_cm3": 1.58, "volume_Å3_per_atom": 9.05, "magnetic_order": "none", "covalent_groups_of_non_metals_per_formula_unit": {"C13H12N2O5": 1}, "dimensions_of_bonding": 0, "is_polar": false, "nearest_neighbours_Å": {"C–H": 1.08, "C–O": 1.21, "O–N": 1.21, "C–C": 1.35, "C–N": 1.37}, "neighbours": {"C1 and C5": "3 C at 1.35 to 1.52 Å", "C2 and C3": "2 C at 1.35 to 1.48 Å and 1 N at 1.39 to 1.48 Å", "C4, C9, C11 and C13": "1 H at 1.08 Å and 2 C at 1.38 to 1.40 Å (C–C–C 117 to 121°)", "C6": "1 O at 1.22 Å, 1 N at 1.37 Å and 1 C at 1.52 Å", "C7": "2 O at 1.21 and 1.33 Å (125° apart) and 1 C at 1.48 Å", "C8": "3 H at 1.09 Å and 1 C at 1.50 Å", "C10": "3 H at 1.09 Å and 1 N at 1.44 Å", "C12": "2 H at 1.09 Å (109° apart), 1 O at 1.47 Å and 1 C at 1.50 Å (O–C–C 108°)", "H1, H2, H3, H4, H5, H6, H7, H8, H9, H10, H11 and H12": "1 C at 1.08 to 1.09 Å", "O1": "2 C at 1.33 and 1.47 Å (116° apart)", "O2 and O3": "1 N at 1.21 to 1.22 Å", "O4 and O5": "1 C at 1.21 to 1.22 Å", "N1": "2 O at 1.21 and 1.22 Å (126° apart) and 1 C at 1.48 Å", "N2": "3 C (1 at 1.37, 1 at 1.39 and 1 at 1.44 Å)"}, "lowest_mixture_of_other_formulas": [{"formula": "(NH4)2CO3·H2O", "space_group": "Pnma", "share_of_atoms": 0.531, "formation_energy_eV_per_atom": -0.855, "structure_is_from": "OQMD"}, {"formula": "C", "share_of_atoms": 0.375}, {"formula": "H2O", "space_group": "R-3", "share_of_atoms": 0.094, "formation_energy_eV_per_atom": -1.067, "structure_is_from": "the Materials Project"}], "energy_above_that_mixture_meV_per_atom": 333}, "structure": {"cell": {"a": 8.349, "b": 8.629, "c": 9.584, "alpha": 69.33, "beta": 80.78, "gamma": 63.74}, "sites": [["C", "2i", 0.0026, 0.0055, 0.2391], ["C", "2i", 0.021, 0.1162, 0.2993], ["C", "2i", 0.0217, 0.7855, 0.1476], ["C", "2i", 0.0949, 0.6313, 0.1041], ["C", "2i", 0.1261, 0.8422, 0.2037], ["C", "2i", 0.1819, 0.9581, 0.8034], ["C", "2i", 0.1871, 0.1104, 0.3411], ["C", "2i", 0.2425, 0.3844, 0.5224], ["C", "2i", 0.2794, 0.5299, 0.1171], ["C", "2i", 0.3007, 0.1117, 0.9077], ["C", "2i", 0.3101, 0.7374, 0.2163], ["C", "2i", 0.3088, 0.219, 0.4734], ["C", "2i", 0.3852, 0.5818, 0.1729], ["H", "2i", 0.0116, 0.5909, 0.062], ["H", "2i", 0.1495, 0.3789, 0.6159], ["H", "2i", 0.176, 0.5087, 0.4314], ["H", "2i", 0.285, 0.094, 0.027], ["H", "2i", 0.3017, 0.2448, 0.8471], ["H", "2i", 0.3423, 0.4079, 0.0841], ["H", "2i", 0.3562, 0.3929, 0.5564], ["H", "2i", 0.3748, 0.0923, 0.5629], ["H", "2i", 0.3924, 0.777, 0.26], ["H", "2i", 0.3999, 0.2247, 0.3784], ["H", "2i", 0.4254, 0.0054, 0.8871], ["H", "2i", 0.5274, 0.4988, 0.1837], ["O", "2i", 0.1533, 0.2114, 0.4286], ["O", "2i", 0.1725, 0.5808, 0.7717], ["O", "2i", 0.2256, 0.7559, 0.5612], ["O", "2i", 0.3234, 0.8322, 0.7946], ["O", "2i", 0.3338, 0.0262, 0.2972], ["N", "2i", 0.1412, 0.7287, 0.6759], ["N", "2i", 0.158, 0.0961, 0.8544]], "relaxed_in": "r²SCAN+rVV10", "before_relaxation": {"source": "a measured one from the Crystallography Open Database", "space_group": "P-1", "cell": {"a": 8.494, "b": 8.684, "c": 10.019, "alpha": 70.66, "beta": 81.94, "gamma": 64.18}, "sites": [["C", "2i", 0.0005, 0.0054, 0.241], ["C", "2i", 0.0202, 0.1154, 0.2985], ["C", "2i", 0.0206, 0.7896, 0.1467], ["C", "2i", 0.0923, 0.64, 0.101], ["C", "2i", 0.1216, 0.8443, 0.2044], ["C", "2i", 0.1818, 0.9598, 0.8008], ["C", "2i", 0.1859, 0.1102, 0.3378], ["C", "2i", 0.2441, 0.3766, 0.5189], ["C", "2i", 0.2725, 0.5407, 0.1143], ["C", "2i", 0.2988, 0.109, 0.9064], ["C", "2i", 0.3007, 0.7409, 0.2181], ["C", "2i", 0.3086, 0.2164, 0.4669], ["C", "2i", 0.3744, 0.5897, 0.172], ["H", "2i", 0.0229, 0.6066, 0.0627], ["H", "2i", 0.1646, 0.3653, 0.5959], ["H", "2i", 0.1848, 0.4835, 0.4434], ["H", "2i", 0.287, 0.0904, 0.0065], ["H", "2i", 0.2948, 0.2267, 0.8597], ["H", "2i", 0.3248, 0.4394, 0.0837], ["H", "2i", 0.3415, 0.3838, 0.5508], ["H", "2i", 0.3706, 0.1077, 0.5419], ["H", "2i", 0.3706, 0.7724, 0.2577], ["H", "2i", 0.3878, 0.2271, 0.3882], ["H", "2i", 0.4086, 0.0205, 0.887], ["H", "2i", 0.4945, 0.5207, 0.1804], ["O", "2i", 0.1547, 0.2098, 0.4217], ["O", "2i", 0.1716, 0.5866, 0.7653], ["O", "2i", 0.2156, 0.7593, 0.5658], ["O", "2i", 0.3195, 0.8391, 0.789], ["O", "2i", 0.3263, 0.0279, 0.2955], ["N", "2i", 0.1367, 0.7319, 0.6754], ["N", "2i", 0.1567, 0.0931, 0.8547]]}}, "measured": ["Measured at 294 K: a = 8.494 Å, b = 8.684 Å, c = 10.019 Å, α = 70.66°, β = 81.94° and γ = 64.18° (Zhu et al., RSC Advances, 2017; COD 7229498). The relaxed volume is 7.7% smaller. In the measured cell, the relaxed fractional coordinates put every atom but H within 0.09 Å of its measured place, and every H within 0.26 Å. A measured place of H is often rough, above all where it was found with X-rays, which hardly see H and put it too near the atom that it is bonded to."], "notes_on_the_results": {"notes": ["DFT reaches this structure both by itself and after a learned potential has taken the relaxation's first steps. No distortion of lower symmetry was looked for, except any that an order of spins or orbitals brings, so the crystal may be unstable against one.", "Its volume ends 8% smaller than in the measured structure from which it began. The calculation leaves out thermal and zero-point expansion.", "The strongest bonds, judged by their lengths, form separate C₁₃H₁₂O₅N₂ groups, and the shortest contact between those is H–O at 2.35 Å. Between atoms other than H it is C–O at 2.95 Å.", "No moments survive from a start with parallel spins.", "The band gap is direct, at the zone-boundary point k = (0.5, 0, 0.5). Here k is in the reciprocal axes of the conventional cell.", "In our tests on crystals of molecules, so narrow a gap in r²SCAN+rVV10 was typically 25 to 40% narrower than HSE06's, which may itself be too narrow."]}, "run_times": {"relaxation_and_ground_state": ["The learned potential PET-MAD, first guess at the structure, which DFT may not use (64 atoms): 40 s on 4 vCPUs (AMD EPYC).", "r²SCAN+rVV10 single point, 2 runs (64 atoms, 18 k-points, spin-polarised): 9 to 23 s each on 16 vCPUs.", "r²SCAN+rVV10 relaxation, 4 runs (64 atoms): from 13 s (18 k-points, 2 steps) to 47 s (18 k-points, 15 steps) on 16 vCPUs (Intel Xeon), summing to 2.0 min.", "r²SCAN+rVV10 single point with band energies, 3 runs (64 atoms, 18 k-points): from 10 s (bands at 30 k-points) to 17 s (bands at 98 k-points) on 16 vCPUs, summing to 42 s.", "Together these used 55 vCPU-minutes."]}}